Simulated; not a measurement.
{"formula": "EuMgZn", "space_group": "P-62m", "property": "plasma frequency and Fermi velocity", "method": {"name": "r²SCAN", "program": "The DFT code and BoltzTraP2 26.3.1", "known_error": "In our tests on 28 metals, its plasma frequencies missed the measured ones by 13% in the median and were mostly too high, most of all in the magnets Fe and FeSn, at 1.7 and 2.6 times the measured."}, "notes": ["BoltzTraP2 interpolated the bands from 495 irreducible k-points. The sums over the Fermi surface are at 300 K, without spin–orbit coupling. The plasma frequency is Drude's, unscreened. All electrons are taken to have one mean free path λ, which isn't calculated. Correlations that make electrons heavier are left out.", "These are the figures of the magnetic order that is given, and can change much with that order.", "The remaining notes are on the crystal's structure and ground state.", "r²SCAN puts Eu's filled 4f levels too high, which narrows the gap of a compound of divalent Eu or closes it, and its volume can be 5% too small.", "r²SCAN can choose the wrong magnetic order in a metal."], "structure": {"cell": {"a": 7.56, "c": 4.594}, "sites": [["Eu", "3f", 0.417, 0, 0], ["Mg", "3g", 0.763, 0, 0.5], ["Zn", "1a", 0, 0, 0], ["Zn", "2d", "1/3", "2/3", 0.5]], "relaxed_in": "r²SCAN", "starting_structure": "a calculated one from the Alexandria database"}, "values": {"plasma_frequency_eV": 3.16, "rms_fermi_velocity_1e5_m_per_s": 3.32, "resistivity_times_mean_free_path_1e-16_ohm_m2": 18.9, "lowest_plasma_frequency_eV": 2.69, "highest_plasma_frequency_eV": 3.93, "resistivity_times_mean_free_path_along_best_axis_1e-16_ohm_m2": 12.5, "resistivity_times_mean_free_path_along_worst_axis_1e-16_ohm_m2": 25.4, "spin_polarisation_of_current_percent": -31}, "ground_state": {"method": "r²SCAN", "program": "dft", "energy_above_hull_meV_per_atom": 2, "magnetic_order": "ferromagnetic"}, "notes_on_the_results": {"notes": ["The plasma frequency is 2.69 eV in the ab plane and 3.93 along c, with a root mean square of 3.16.", "The resistivity times λ is 25.4 × 10⁻¹⁶ Ω m² in the ab plane and 12.5 along c, with a harmonic mean of 18.9.", "The mean plasma frequency is 1.86 eV for the majority spin and 2.55 eV for the minority spin, which add in squares. In these sums the two spins have 0.54 and 0.33 states per eV and atom, with root-mean-square velocities of 2.48 and 4.36 × 10⁵ m/s. With one relaxation time, the current's spin polarisation is 31%, in favour of the minority spin."]}, "run_times": {"this_property": ["r²SCAN single point with band energies, 7 runs (9 atoms, 576 k-points, spin-polarised): from 17 s (bands at 42 k-points) to 85 s (bands at 320 k-points) on 16 vCPUs, summing to 6.1 min.", "BoltzTraP2, band interpolation and Boltzmann transport, 4 runs (9 atoms): from 10 s (31 bands, 42 irreducible k-points) to 19 s (31 bands, 209 irreducible k-points) on 4 vCPUs (AMD EPYC), summing to 60 s.", "Together these used 1.7 vCPU-hours."]}}